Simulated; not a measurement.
{"material": "amorphous B₀.₉Ga₀.₁O₁.₅ on 4H-SiC", "family": "amorphous insulators on GaN and silicon carbide", "design": {"channel": "4H-SiC", "host": "B", "guest": "Ga", "share": 0.1, "nitrogen": 0}, "what": "one periodic stack of amorphous B₀.₉Ga₀.₁O₁.₅ and 4H-SiC(0001), with two interfaces", "formula": "Ga5B45C120H24O87Si120", "method": "Quenched from the melt with the learned potential PET-MAD, and partly relaxed in r²SCAN with the channel's inner planes held. The barriers use this stack's line-up, HSE06 edges for the channel, and dielectric-dependent PBE0 edges for the vibrating glass. The channel is two mirrored halves, whose backs are capped with hydrogen and face each other across a gap.", "check_against_measurements": {"summary": "Barriers for holes were compared with 18 photoemission values from three groups, mostly of simple oxides on GaN. A change of insulator within one group's values was 0.63 eV off, against 1.03 eV for predicting no change, but among the metal oxides alone it was hardly better than predicting no change. Barriers for electrons failed the same check (1.6 eV off, no better than no change), and oxynitrides, the interface's own dipole and the other properties are unchecked.", "properties": {"barrier for holes": {"bar": "missed, with an error in a change of 0.63 eV, where 0.5 was allowed and predicting no change gives 1.03", "least_change_taken_as_resolved": "0.65 eV"}}, "failed": {"barrier for electrons": "an error in a change of 1.63 eV, against a bar of 0.50 and 1.60 for predicting no change"}}, "known_limit": "Against 12 measured cases on GaN and SiC, ten of this method's conduction edges were within about 0.8 eV, as often high as low. MgO's was about 3 eV too low, and that of an oxide of Al and Ti 1.5 eV too high. So a change in the barrier for electrons between insulators was no better than predicting none.", "caveats": ["By our own rule, a cell is partly crystallised if its cations' strongest Bragg peak is over half a perfect crystal's. Glassy ones have 0.15 to 0.4 of it, and some lie between.", "The hybrid's gaps of these glasses can miss those of real films by about 2 eV either way. Silica's is 9.9 eV against a measured 8.9 (Afanas'ev and Stesmans, 2000), and MgO's barriers on GaN are 2.3 eV for holes and 0.1 for electrons, against a measured 1.2 and 2.8 (Supardan and colleagues, 2019)."], "quench_ps": 13.8, "partly_crystallised": false, "strongest_bragg_peak_of_the_cations": 0.255, "barriers_ev": {"electrons": 1.461, "holes": 4.858}, "r2scan_gap_at_one_k_point_ev": 2.438, "largest_force_left_ev_angstrom": 0.072, "structure_from_learned_potential": {"lattice_angstrom": [[9.228, 5.328, 0.0], [-9.228, 5.328, 0.0], [0.0, 0.0, 46.921]], "sites_fractional": [["Si", 0.0032, 0.5026, 0.5837], ["Si", 0.1631, 0.8351, 0.5843], ["Si", 0.9927, 0.9968, 0.5851], ["Si", 0.1673, 0.3329, 0.5829], ["Si", 0.3265, 0.6652, 0.5837], ["Si", 0.3379, 0.1689, 0.5843], ["Si", 0.4914, 0.4983, 0.5847], ["Si", 0.6725, 0.8395, 0.5858], ["Si", 0.498, 0.9977, 0.5852], ["Si", 0.6616, 0.3314, 0.5835], ["Si", 0.8318, 0.666, 0.5851], ["Si", 0.8323, 0.1678, 0.584], ["C", 0.1652, 0.6702, 0.5698], ["C", 0.3329, 0.0001, 0.5712], ["C", 0.1665, 0.1639, 0.5719], ["C", 0.3305, 0.5013, 0.5698], ["C", 0.4988, 0.8312, 0.5724], ["C", 0.4983, 0.3366, 0.5699], ["C", 0.6629, 0.6653, 0.5724], ["C", 0.8327, 0.0029, 0.5697], ["C", 0.6635, 0.1648, 0.5709], ["C", 0.8328, 0.4981, 0.5717], ["C", 0.9969, 0.8325, 0.5706], ["C", 0.0008, 0.3341, 0.5707], ["Si", 0.1664, 0.6676, 0.5301], ["Si", 0.3333, 0.0, 0.5308], ["Si", 0.1664, 0.1656, 0.531], ["Si", 0.3332, 0.5005, 0.5301], ["Si", 0.5001, 0.8331, 0.5312], ["Si", 0.4996, 0.3342, 0.5302], ["Si", 0.6658, 0.6664, 0.5313], ["Si", 0.8332, 0.0005, 0.5304], ["Si", 0.6658, 0.1657, 0.5307], ["Si", 0.8333, 0.4998, 0.5309], ["Si", 0.9992, 0.8331, 0.5307], ["Si", 0.0001, 0.3333, 0.5304], ["C", 0.1667, 0.5, 0.5171], ["C", 0.3333, 0.8333, 0.5171], ["C", 0.1667, 1.0, 0.5171], ["C", 0.3333, 0.3333, 0.5171], ["C", 0.5, 0.6667, 0.5171], ["C", 0.5, 0.1667, 0.5171], ["C", 0.6667, 0.5, 0.5171], ["C", 0.8333, 0.8333, 0.5171], ["C", 0.6667, 1.0, 0.5171], ["C", 0.8333, 0.3333, 0.5171], ["C", 0.0, 0.6667, 0.5171], ["C", 0.0, 0.1667, 0.5171], ["Si", 0.1667, 0.5, 0.4767], ["Si", 0.3333, 0.8333, 0.4767], ["Si", 0.1667, 1.0, 0.4767], ["Si", 0.3333, 0.3333, 0.4767], ["Si", 0.5, 0.6667, 0.4767], ["Si", 0.5, 0.1667, 0.4767], ["Si", 0.6667, 0.5, 0.4767], ["Si", 0.8333, 0.8333, 0.4767], ["Si", 0.6667, 1.0, 0.4767], ["Si", 0.8333, 0.3333, 0.4767], ["Si", 0.0, 0.6667, 0.4767], ["Si", 0.0, 0.1667, 0.4767], ["C", 0.1667, 0.6667, 0.4633], ["C", 0.3333, 0.0, 0.4633], ["C", 0.1667, 0.1667, 0.4633], ["C", 0.3333, 0.5, 0.4633], ["C", 0.5, 0.8333, 0.4633], ["C", 0.5, 0.3333, 0.4633], ["C", 0.6667, 0.6667, 0.4633], ["C", 0.8333, 0.0, 0.4633], ["C", 0.6667, 0.1667, 0.4633], ["C", 0.8333, 0.5, 0.4633], ["C", 0.0, 0.8333, 0.4633], ["C", 0.0, 0.3333, 0.4633], ["Si", 0.1667, 0.6667, 0.4231], ["Si", 0.3333, 0.0, 0.4231], ["Si", 0.1667, 0.1667, 0.4231], ["Si", 0.3333, 0.5, 0.4231], ["Si", 0.5, 0.8333, 0.4231], ["Si", 0.5, 0.3333, 0.4231], ["Si", 0.6667, 0.6667, 0.4231], ["Si", 0.8333, 0.0, 0.4231], ["Si", 0.6667, 0.1667, 0.4231], ["Si", 0.8333, 0.5, 0.4231], ["Si", 0.0, 0.8333, 0.4231], ["Si", 0.0, 0.3333, 0.4231], ["C", 1.0, 0.5, 0.4098], ["C", 0.1667, 0.8333, 0.4098], ["C", 0.0, 0.0, 0.4098], ["C", 0.1667, 0.3333, 0.4098], ["C", 0.3333, 0.6667, 0.4098], ["C", 0.3333, 0.1667, 0.4098], ["C", 0.5, 0.5, 0.4098], ["C", 0.6667, 0.8333, 0.4098], ["C", 0.5, 1.0, 0.4098], ["C", 0.6667, 0.3333, 0.4098], ["C", 0.8333, 0.6667, 0.4098], ["C", 0.8333, 0.1667, 0.4098], ["Si", 1.0, 0.5, 0.3694], ["Si", 0.1667, 0.8333, 0.3694], ["Si", 0.0, 0.0, 0.3694], ["Si", 0.1667, 0.3333, 0.3694], ["Si", 0.3333, 0.6667, 0.3694], ["Si", 0.3333, 0.1667, 0.3694], ["Si", 0.5, 0.5, 0.3694], ["Si", 0.6667, 0.8333, 0.3694], ["Si", 0.5, 1.0, 0.3694], ["Si", 0.6667, 0.3333, 0.3694], ["Si", 0.8333, 0.6667, 0.3694], ["Si", 0.8333, 0.1667, 0.3694], ["C", 0.1667, 0.6667, 0.356], ["C", 0.3333, 0.0, 0.356], ["C", 0.1667, 0.1667, 0.356], ["C", 0.3333, 0.5, 0.356], ["C", 0.5, 0.8333, 0.356], ["C", 0.5, 0.3333, 0.356], ["C", 0.6667, 0.6667, 0.356], ["C", 0.8333, 0.0, 0.356], ["C", 0.6667, 0.1667, 0.356], ["C", 0.8333, 0.5, 0.356], ["C", 0.0, 0.8333, 0.356], ["C", 0.0, 0.3333, 0.356], ["H", 0.1667, 0.6667, 0.3332], ["H", 0.3333, 0.0, 0.3332], ["H", 0.1667, 0.1667, 0.3332], ["H", 0.3333, 0.5, 0.3332], ["H", 0.5, 0.8333, 0.3332], ["H", 0.5, 0.3333, 0.3332], ["H", 0.6667, 0.6667, 0.3332], ["H", 0.8333, 0.0, 0.3332], ["H", 0.6667, 0.1667, 0.3332], ["H", 0.8333, 0.5, 0.3332], ["H", 0.0, 0.8333, 0.3332], ["H", 0.0, 0.3333, 0.3332], ["Si", 0.0018, 0.5038, 0.0001], ["Si", 0.1651, 0.8305, 0.0014], ["Si", 0.0064, 0.011, 0.999], ["Si", 0.1683, 0.3323, 0.0001], ["Si", 0.3298, 0.6693, 0.0005], ["Si", 0.3334, 0.1626, 0.003], ["Si", 0.4999, 0.4997, 0.0009], ["Si", 0.6656, 0.8383, 0.9987], ["Si", 0.495, 0.0027, 0.0004], ["Si", 0.6592, 0.337, 0.9987], ["Si", 0.8318, 0.6693, 0.9994], ["Si", 0.8307, 0.1673, 0.998], ["C", 0.1646, 0.6662, 0.0157], ["C", 0.3298, 0.996, 0.0154], ["C", 0.1694, 0.1691, 0.0148], ["C", 0.3332, 0.5027, 0.0125], ["C", 0.4985, 0.8361, 0.0128], ["C", 0.4974, 0.3334, 0.0149], ["C", 0.6657, 0.6701, 0.0128], ["C", 0.8349, 0.0031, 0.0124], ["C", 0.6649, 0.1706, 0.012], ["C", 0.8313, 0.5006, 0.0121], ["C", 0.9996, 0.8379, 0.0119], ["C", 0.9993, 0.3338, 0.0119], ["Si", 0.1664, 0.6665, 0.0546], ["Si", 0.3327, 0.9987, 0.0546], ["Si", 0.1668, 0.1669, 0.0542], ["Si", 0.3331, 0.5004, 0.0534], ["Si", 0.4997, 0.834, 0.0533], ["Si", 0.4999, 0.3334, 0.0543], ["Si", 0.6667, 0.6677, 0.0533], ["Si", 0.8337, 0.0005, 0.053], ["Si", 0.6666, 0.1677, 0.0529], ["Si", 0.8328, 0.4998, 0.0531], ["Si", 0.9997, 0.8344, 0.0531], ["Si", 0.9997, 0.3332, 0.053], ["C", 0.1667, 0.5, 0.067], ["C", 0.3333, 0.8333, 0.067], ["C", 0.1667, 1.0, 0.067], ["C", 0.3333, 0.3333, 0.067], ["C", 0.5, 0.6667, 0.067], ["C", 0.5, 0.1667, 0.067], ["C", 0.6667, 0.5, 0.067], ["C", 0.8333, 0.8333, 0.067], ["C", 0.6667, 1.0, 0.067], ["C", 0.8333, 0.3333, 0.067], ["C", 0.0, 0.6667, 0.067], ["C", 0.0, 0.1667, 0.067], ["Si", 0.1667, 0.5, 0.1073], ["Si", 0.3333, 0.8333, 0.1073], ["Si", 0.1667, 1.0, 0.1073], ["Si", 0.3333, 0.3333, 0.1073], ["Si", 0.5, 0.6667, 0.1073], ["Si", 0.5, 0.1667, 0.1073], ["Si", 0.6667, 0.5, 0.1073], ["Si", 0.8333, 0.8333, 0.1073], ["Si", 0.6667, 1.0, 0.1073], ["Si", 0.8333, 0.3333, 0.1073], ["Si", 0.0, 0.6667, 0.1073], ["Si", 0.0, 0.1667, 0.1073], ["C", 0.1667, 0.6667, 0.1208], ["C", 0.3333, 0.0, 0.1208], ["C", 0.1667, 0.1667, 0.1208], ["C", 0.3333, 0.5, 0.1208], ["C", 0.5, 0.8333, 0.1208], ["C", 0.5, 0.3333, 0.1208], ["C", 0.6667, 0.6667, 0.1208], ["C", 0.8333, 0.0, 0.1208], ["C", 0.6667, 0.1667, 0.1208], ["C", 0.8333, 0.5, 0.1208], ["C", 0.0, 0.8333, 0.1208], ["C", 0.0, 0.3333, 0.1208], ["Si", 0.1667, 0.6667, 0.161], ["Si", 0.3333, 0.0, 0.161], ["Si", 0.1667, 0.1667, 0.161], ["Si", 0.3333, 0.5, 0.161], ["Si", 0.5, 0.8333, 0.161], ["Si", 0.5, 0.3333, 0.161], ["Si", 0.6667, 0.6667, 0.161], ["Si", 0.8333, 0.0, 0.161], ["Si", 0.6667, 0.1667, 0.161], ["Si", 0.8333, 0.5, 0.161], ["Si", 0.0, 0.8333, 0.161], ["Si", 0.0, 0.3333, 0.161], ["C", 1.0, 0.5, 0.1743], ["C", 0.1667, 0.8333, 0.1743], ["C", 0.0, 0.0, 0.1743], ["C", 0.1667, 0.3333, 0.1743], ["C", 0.3333, 0.6667, 0.1743], ["C", 0.3333, 0.1667, 0.1743], ["C", 0.5, 0.5, 0.1743], ["C", 0.6667, 0.8333, 0.1743], ["C", 0.5, 1.0, 0.1743], ["C", 0.6667, 0.3333, 0.1743], ["C", 0.8333, 0.6667, 0.1743], ["C", 0.8333, 0.1667, 0.1743], ["Si", 1.0, 0.5, 0.2146], ["Si", 0.1667, 0.8333, 0.2146], ["Si", 0.0, 0.0, 0.2146], ["Si", 0.1667, 0.3333, 0.2146], ["Si", 0.3333, 0.6667, 0.2146], ["Si", 0.3333, 0.1667, 0.2146], ["Si", 0.5, 0.5, 0.2146], ["Si", 0.6667, 0.8333, 0.2146], ["Si", 0.5, 1.0, 0.2146], ["Si", 0.6667, 0.3333, 0.2146], ["Si", 0.8333, 0.6667, 0.2146], ["Si", 0.8333, 0.1667, 0.2146], ["C", 0.1667, 0.6667, 0.2281], ["C", 0.3333, 0.0, 0.2281], ["C", 0.1667, 0.1667, 0.2281], ["C", 0.3333, 0.5, 0.2281], ["C", 0.5, 0.8333, 0.2281], ["C", 0.5, 0.3333, 0.2281], ["C", 0.6667, 0.6667, 0.2281], ["C", 0.8333, 0.0, 0.2281], ["C", 0.6667, 0.1667, 0.2281], ["C", 0.8333, 0.5, 0.2281], ["C", 0.0, 0.8333, 0.2281], ["C", 0.0, 0.3333, 0.2281], ["H", 0.1667, 0.6667, 0.2509], ["H", 0.3333, 0.0, 0.2509], ["H", 0.1667, 0.1667, 0.2509], ["H", 0.3333, 0.5, 0.2509], ["H", 0.5, 0.8333, 0.2509], ["H", 0.5, 0.3333, 0.2509], ["H", 0.6667, 0.6667, 0.2509], ["H", 0.8333, 0.0, 0.2509], ["H", 0.6667, 0.1667, 0.2509], ["H", 0.8333, 0.5, 0.2509], ["H", 0.0, 0.8333, 0.2509], ["H", 0.0, 0.3333, 0.2509], ["B", 0.1619, 0.5656, 0.6318], ["Ga", 0.4368, 0.9799, 0.8991], ["B", 0.1408, 0.1826, 0.9519], ["O", 0.4278, 0.7642, 0.8285], ["B", 0.4608, 0.6767, 0.7624], ["O", 0.8327, 0.6601, 0.619], ["O", 0.496, 0.993, 0.6199], ["O", 0.887, 0.2766, 0.6645], ["O", 0.128, 0.3691, 0.7671], ["B", 0.5643, 0.1904, 0.8527], ["O", 0.3, 0.1363, 0.6852], ["O", 0.8359, 0.0086, 0.9064], ["O", 0.8148, 0.7173, 0.8253], ["O", 0.8594, 0.3058, 0.7139], ["O", 0.9407, 0.7393, 0.7096], ["O", 0.6344, 0.3175, 0.6178], ["O", 0.3464, 0.2586, 0.8838], ["O", 0.8553, 0.0457, 0.6551], ["O", 0.6357, 0.8498, 0.8592], ["O", 0.1961, 0.7116, 0.8108], ["O", 0.8691, 0.5463, 0.8714], ["B", 0.3958, 0.0692, 0.9525], ["B", 0.5148, 0.9542, 0.6956], ["B", 0.7343, 0.4511, 0.861], ["O", 0.424, 0.6226, 0.7355], ["B", 0.8251, 0.2052, 0.7356], ["O", 0.7294, 0.5639, 0.6629], ["B", 0.4337, 0.2574, 0.6835], ["O", 0.1985, 0.1895, 0.9254], ["O", 0.1724, 0.9178, 0.8757], ["Ga", 0.728, 0.0032, 0.9406], ["Ga", 0.5906, 0.5411, 0.6858], ["O", 0.8442, 0.8234, 0.9301], ["O", 0.476, 0.015, 0.9657], ["O", 0.0925, 0.3563, 0.6959], ["O", 0.5966, 0.7255, 0.7726], ["O", 0.0451, 0.7002, 0.9042], ["O", 0.0326, 0.516, 0.6184], ["O", 0.5043, 0.4835, 0.9664], ["O", 0.176, 0.3105, 0.9656], ["O", 0.0616, 0.9834, 0.7001], ["O", 0.261, 0.9204, 0.7829], ["O", 0.8997, 0.1342, 0.7381], ["O", 0.3697, 0.1838, 0.6191], ["O", 0.6477, 0.4964, 0.8488], ["B", 0.6278, 0.2254, 0.7627], ["B", 0.4295, 0.0572, 0.7319], ["O", 0.4518, 0.4781, 0.6202], ["O", 0.8088, 0.771, 0.7475], ["B", 0.0735, 0.9639, 0.8741], ["O", 0.5109, 0.0675, 0.7089], ["O", 0.3376, 0.1391, 0.9686], ["B", 0.9343, 0.7102, 0.8191], ["O", 0.037, 0.5408, 0.9656], ["B", 0.933, 0.7806, 0.7366], ["B", 0.9395, 0.3111, 0.6907], ["B", 0.9037, 0.614, 0.8973], ["O", 0.4787, 0.3746, 0.7993], ["B", 0.1672, 0.8014, 0.8907], ["B", 0.1918, 0.107, 0.704], ["O", 0.6567, 0.848, 0.9645], ["B", 0.6919, 0.6811, 0.7634], ["O", 0.823, 0.8133, 0.6555], ["B", 0.059, 0.5747, 0.811], ["O", 0.7239, 0.1824, 0.7558], ["O", 0.4828, 0.8396, 0.7131], ["O", 0.6683, 0.3363, 0.7814], ["O", 0.8357, 0.1884, 0.618], ["B", 0.532, 0.387, 0.9521], ["B", 0.1841, 0.8559, 0.6474], ["B", 0.176, 0.8349, 0.8036], ["B", 0.4558, 0.9519, 0.6475], ["O", 0.6731, 0.5491, 0.7706], ["O", 0.1577, 0.8347, 0.6188], ["B", 0.5481, 0.7583, 0.8396], ["O", 0.4854, 0.3684, 0.7026], ["O", 0.2963, 0.4147, 0.6623], ["B", 0.1967, 0.9043, 0.7558], ["B", 0.796, 0.6831, 0.646], ["O", 0.612, 0.0109, 0.9121], ["B", 0.5057, 0.2545, 0.6323], ["O", 0.7003, 0.8644, 0.6194], ["O", 0.5649, 0.6449, 0.8311], ["O", 0.8243, 0.1616, 0.9635], ["O", 0.0648, 0.4534, 0.8092], ["O", 0.356, 0.6824, 0.7793], ["Ga", 0.7003, 0.0195, 0.8772], ["B", 0.3357, 0.258, 0.9134], ["B", 0.4251, 0.2849, 0.8224], ["O", 0.5177, 0.2661, 0.6607], ["B", 0.6777, 0.6222, 0.8355], ["O", 0.1881, 0.3451, 0.618], ["O", 0.296, 0.6453, 0.6188], ["B", 0.3164, 0.415, 0.6328], ["O", 0.0404, 0.0505, 0.9644], ["O", 0.688, 0.3079, 0.8631], ["O", 0.1132, 0.0977, 0.8634], ["O", 0.4677, 0.3407, 0.9263], ["O", 0.2906, 0.7981, 0.8935], ["O", 0.827, 0.661, 0.9651], ["B", 0.8375, 0.9272, 0.6372], ["B", 0.1668, 0.6703, 0.9631], ["B", 0.1862, 0.4352, 0.6725], ["O", 0.8458, 0.1493, 0.8517], ["O", 0.9369, 0.5826, 0.814], ["O", 0.2966, 0.6706, 0.9659], ["O", 0.0737, 0.8144, 0.6663], ["O", 0.5413, 0.6768, 0.69], ["O", 0.2129, 0.1947, 0.7268], ["B", 0.6014, 0.4175, 0.7836], ["O", 0.3025, 0.27, 0.8349], ["B", 0.0654, 0.347, 0.792], ["O", 0.9904, 0.2087, 0.8061], ["B", 0.8714, 0.9018, 0.9058], ["Ga", 0.0913, 0.2539, 0.7352], ["B", 0.3443, 0.7194, 0.8057], ["B", 0.8265, 0.6923, 0.9374], ["B", 0.858, 0.1639, 0.6457], ["O", 0.555, 0.9674, 0.6676], ["O", 0.0492, 0.8289, 0.7555], ["O", 0.0645, 0.8379, 0.8164], ["O", 0.283, 0.9546, 0.7327], ["B", 0.4845, 0.7116, 0.7116], ["O", 0.9705, 0.9847, 0.6188], ["O", 0.6258, 0.3446, 0.9641], ["O", 0.4863, 0.152, 0.754], ["B", 0.0267, 0.8481, 0.6903], ["O", 0.3186, 0.8992, 0.658], ["O", 0.7997, 0.5895, 0.9169], ["O", 0.1567, 0.5331, 0.6605], ["B", 0.2548, 0.2082, 0.8613], ["O", 0.1672, 0.8009, 0.9666], ["O", 0.9339, 0.8748, 0.8829], ["O", 0.4784, 0.1982, 0.8323], ["O", 0.5363, 0.0592, 0.8639], ["B", 0.9177, 0.1765, 0.8294], ["O", 0.3722, 0.062, 0.9244]]}, "structure_after_r2scan": {"lattice_angstrom": [[9.228, 5.328, 0.0], [-9.228, 5.328, 0.0], [0.0, 0.0, 46.921]], "sites_fractional": [["Si", 0.0035, 0.5014, 0.5836], ["Si", 0.164, 0.8344, 0.5836], ["Si", 0.9932, 0.9959, 0.5847], ["Si", 0.1677, 0.3316, 0.5827], ["Si", 0.3271, 0.6641, 0.5836], ["Si", 0.3383, 0.1674, 0.584], ["Si", 0.4923, 0.497, 0.5844], ["Si", 0.6728, 0.8379, 0.5855], ["Si", 0.4991, 0.9967, 0.5848], ["Si", 0.6625, 0.3306, 0.5829], ["Si", 0.8328, 0.6653, 0.5844], ["Si", 0.8328, 0.167, 0.5837], ["C", 0.1656, 0.6692, 0.5699], ["C", 0.3339, 0.9993, 0.5711], ["C", 0.1669, 0.163, 0.5719], ["C", 0.3311, 0.5006, 0.5699], ["C", 0.4993, 0.8301, 0.5724], ["C", 0.4987, 0.3355, 0.5698], ["C", 0.6636, 0.6644, 0.5723], ["C", 0.833, 0.0022, 0.5697], ["C", 0.6643, 0.1641, 0.5708], ["C", 0.8334, 0.4976, 0.5716], ["C", 0.9977, 0.8321, 0.5704], ["C", 0.0011, 0.3332, 0.5707], ["Si", 0.1664, 0.6673, 0.5301], ["Si", 0.3335, 0.9999, 0.5306], ["Si", 0.1665, 0.1654, 0.5309], ["Si", 0.3333, 0.5004, 0.5301], ["Si", 0.5001, 0.8327, 0.5311], ["Si", 0.4996, 0.3341, 0.5301], ["Si", 0.6658, 0.666, 0.5312], ["Si", 0.8332, 0.0004, 0.5303], ["Si", 0.6659, 0.1655, 0.5305], ["Si", 0.8336, 0.4996, 0.5308], ["Si", 0.9994, 0.8331, 0.5305], ["Si", 0.0002, 0.3331, 0.5304], ["C", 0.1667, 0.5, 0.5171], ["C", 0.3333, 0.8333, 0.5171], ["C", 0.1667, 1.0, 0.5171], ["C", 0.3333, 0.3333, 0.5171], ["C", 0.5, 0.6667, 0.5171], ["C", 0.5, 0.1667, 0.5171], ["C", 0.6667, 0.5, 0.5171], ["C", 0.8333, 0.8333, 0.5171], ["C", 0.6667, 1.0, 0.5171], ["C", 0.8333, 0.3333, 0.5171], ["C", 0.0, 0.6667, 0.5171], ["C", 0.0, 0.1667, 0.5171], ["Si", 0.1667, 0.5, 0.4767], ["Si", 0.3333, 0.8333, 0.4767], ["Si", 0.1667, 1.0, 0.4767], ["Si", 0.3333, 0.3333, 0.4767], ["Si", 0.5, 0.6667, 0.4767], ["Si", 0.5, 0.1667, 0.4767], ["Si", 0.6667, 0.5, 0.4767], ["Si", 0.8333, 0.8333, 0.4767], ["Si", 0.6667, 1.0, 0.4767], ["Si", 0.8333, 0.3333, 0.4767], ["Si", 0.0, 0.6667, 0.4767], ["Si", 0.0, 0.1667, 0.4767], ["C", 0.1667, 0.6667, 0.4633], ["C", 0.3333, 0.0, 0.4633], ["C", 0.1667, 0.1667, 0.4633], ["C", 0.3333, 0.5, 0.4633], ["C", 0.5, 0.8333, 0.4633], ["C", 0.5, 0.3333, 0.4633], ["C", 0.6667, 0.6667, 0.4633], ["C", 0.8333, 0.0, 0.4633], ["C", 0.6667, 0.1667, 0.4633], ["C", 0.8333, 0.5, 0.4633], ["C", 0.0, 0.8333, 0.4633], ["C", 0.0, 0.3333, 0.4633], ["Si", 0.1667, 0.6667, 0.4231], ["Si", 0.3333, 0.0, 0.4231], ["Si", 0.1667, 0.1667, 0.4231], ["Si", 0.3333, 0.5, 0.4231], ["Si", 0.5, 0.8333, 0.4231], ["Si", 0.5, 0.3333, 0.4231], ["Si", 0.6667, 0.6667, 0.4231], ["Si", 0.8333, 0.0, 0.4231], ["Si", 0.6667, 0.1667, 0.4231], ["Si", 0.8333, 0.5, 0.4231], ["Si", 0.0, 0.8333, 0.4231], ["Si", 0.0, 0.3333, 0.4231], ["C", 1.0, 0.5, 0.4098], ["C", 0.1667, 0.8333, 0.4098], ["C", 0.0, 0.0, 0.4098], ["C", 0.1667, 0.3333, 0.4098], ["C", 0.3333, 0.6667, 0.4098], ["C", 0.3333, 0.1667, 0.4098], ["C", 0.5, 0.5, 0.4098], ["C", 0.6667, 0.8333, 0.4098], ["C", 0.5, 1.0, 0.4098], ["C", 0.6667, 0.3333, 0.4098], ["C", 0.8333, 0.6667, 0.4098], ["C", 0.8333, 0.1667, 0.4098], ["Si", 1.0, 0.5, 0.3694], ["Si", 0.1667, 0.8333, 0.3694], ["Si", 0.0, 0.0, 0.3694], ["Si", 0.1667, 0.3333, 0.3694], ["Si", 0.3333, 0.6667, 0.3694], ["Si", 0.3333, 0.1667, 0.3694], ["Si", 0.5, 0.5, 0.3694], ["Si", 0.6667, 0.8333, 0.3694], ["Si", 0.5, 1.0, 0.3694], ["Si", 0.6667, 0.3333, 0.3694], ["Si", 0.8333, 0.6667, 0.3694], ["Si", 0.8333, 0.1667, 0.3694], ["C", 0.1667, 0.6667, 0.356], ["C", 0.3333, 0.0, 0.356], ["C", 0.1667, 0.1667, 0.356], ["C", 0.3333, 0.5, 0.356], ["C", 0.5, 0.8333, 0.356], ["C", 0.5, 0.3333, 0.356], ["C", 0.6667, 0.6667, 0.356], ["C", 0.8333, 0.0, 0.356], ["C", 0.6667, 0.1667, 0.356], ["C", 0.8333, 0.5, 0.356], ["C", 0.0, 0.8333, 0.356], ["C", 0.0, 0.3333, 0.356], ["H", 0.1667, 0.6667, 0.3332], ["H", 0.3333, 0.0, 0.3332], ["H", 0.1667, 0.1667, 0.3332], ["H", 0.3333, 0.5, 0.3332], ["H", 0.5, 0.8333, 0.3332], ["H", 0.5, 0.3333, 0.3332], ["H", 0.6667, 0.6667, 0.3332], ["H", 0.8333, 0.0, 0.3332], ["H", 0.6667, 0.1667, 0.3332], ["H", 0.8333, 0.5, 0.3332], ["H", 0.0, 0.8333, 0.3332], ["H", 0.0, 0.3333, 0.3332], ["Si", 0.0027, 0.5025, 0.0001], ["Si", 0.1664, 0.8299, 0.0013], ["Si", 0.0075, 0.0095, 0.9989], ["Si", 0.1696, 0.3312, 0.9997], ["Si", 0.3314, 0.6679, 0.0003], ["Si", 0.3351, 0.1612, 0.0027], ["Si", 0.5013, 0.4987, 0.0009], ["Si", 0.6678, 0.8359, 0.999], ["Si", 0.4972, 0.0011, 0.0006], ["Si", 0.6613, 0.3359, 0.9991], ["Si", 0.8331, 0.6677, 0.9999], ["Si", 0.8327, 0.1663, 0.9981], ["C", 0.166, 0.6655, 0.0156], ["C", 0.3312, 0.9951, 0.0152], ["C", 0.1709, 0.168, 0.0144], ["C", 0.3343, 0.5013, 0.0123], ["C", 0.5003, 0.8346, 0.0126], ["C", 0.4983, 0.3321, 0.0148], ["C", 0.667, 0.6682, 0.0129], ["C", 0.8363, 0.002, 0.0124], ["C", 0.6668, 0.1695, 0.0119], ["C", 0.8329, 0.4997, 0.0123], ["C", 0.0008, 0.8369, 0.0118], ["C", 0.0009, 0.3331, 0.0117], ["Si", 0.1666, 0.6665, 0.0546], ["Si", 0.3327, 0.9985, 0.0546], ["Si", 0.1672, 0.1667, 0.0541], ["Si", 0.3332, 0.5001, 0.0533], ["Si", 0.4998, 0.8335, 0.0533], ["Si", 0.4998, 0.333, 0.0543], ["Si", 0.6668, 0.6672, 0.0534], ["Si", 0.8341, 0.0003, 0.053], ["Si", 0.6669, 0.1675, 0.053], ["Si", 0.833, 0.4993, 0.0532], ["Si", 0.0, 0.8344, 0.0532], ["Si", 1.0, 0.3331, 0.053], ["C", 0.1667, 0.5, 0.067], ["C", 0.3333, 0.8333, 0.067], ["C", 0.1667, 1.0, 0.067], ["C", 0.3333, 0.3333, 0.067], ["C", 0.5, 0.6667, 0.067], ["C", 0.5, 0.1667, 0.067], ["C", 0.6667, 0.5, 0.067], ["C", 0.8333, 0.8333, 0.067], ["C", 0.6667, 1.0, 0.067], ["C", 0.8333, 0.3333, 0.067], ["C", 0.0, 0.6667, 0.067], ["C", 0.0, 0.1667, 0.067], ["Si", 0.1667, 0.5, 0.1073], ["Si", 0.3333, 0.8333, 0.1073], ["Si", 0.1667, 1.0, 0.1073], ["Si", 0.3333, 0.3333, 0.1073], ["Si", 0.5, 0.6667, 0.1073], ["Si", 0.5, 0.1667, 0.1073], ["Si", 0.6667, 0.5, 0.1073], ["Si", 0.8333, 0.8333, 0.1073], ["Si", 0.6667, 1.0, 0.1073], ["Si", 0.8333, 0.3333, 0.1073], ["Si", 0.0, 0.6667, 0.1073], ["Si", 0.0, 0.1667, 0.1073], ["C", 0.1667, 0.6667, 0.1208], ["C", 0.3333, 0.0, 0.1208], ["C", 0.1667, 0.1667, 0.1208], ["C", 0.3333, 0.5, 0.1208], ["C", 0.5, 0.8333, 0.1208], ["C", 0.5, 0.3333, 0.1208], ["C", 0.6667, 0.6667, 0.1208], ["C", 0.8333, 0.0, 0.1208], ["C", 0.6667, 0.1667, 0.1208], ["C", 0.8333, 0.5, 0.1208], ["C", 0.0, 0.8333, 0.1208], ["C", 0.0, 0.3333, 0.1208], ["Si", 0.1667, 0.6667, 0.161], ["Si", 0.3333, 0.0, 0.161], ["Si", 0.1667, 0.1667, 0.161], ["Si", 0.3333, 0.5, 0.161], ["Si", 0.5, 0.8333, 0.161], ["Si", 0.5, 0.3333, 0.161], ["Si", 0.6667, 0.6667, 0.161], ["Si", 0.8333, 0.0, 0.161], ["Si", 0.6667, 0.1667, 0.161], ["Si", 0.8333, 0.5, 0.161], ["Si", 0.0, 0.8333, 0.161], ["Si", 0.0, 0.3333, 0.161], ["C", 1.0, 0.5, 0.1743], ["C", 0.1667, 0.8333, 0.1743], ["C", 0.0, 0.0, 0.1743], ["C", 0.1667, 0.3333, 0.1743], ["C", 0.3333, 0.6667, 0.1743], ["C", 0.3333, 0.1667, 0.1743], ["C", 0.5, 0.5, 0.1743], ["C", 0.6667, 0.8333, 0.1743], ["C", 0.5, 1.0, 0.1743], ["C", 0.6667, 0.3333, 0.1743], ["C", 0.8333, 0.6667, 0.1743], ["C", 0.8333, 0.1667, 0.1743], ["Si", 1.0, 0.5, 0.2146], ["Si", 0.1667, 0.8333, 0.2146], ["Si", 0.0, 0.0, 0.2146], ["Si", 0.1667, 0.3333, 0.2146], ["Si", 0.3333, 0.6667, 0.2146], ["Si", 0.3333, 0.1667, 0.2146], ["Si", 0.5, 0.5, 0.2146], ["Si", 0.6667, 0.8333, 0.2146], ["Si", 0.5, 1.0, 0.2146], ["Si", 0.6667, 0.3333, 0.2146], ["Si", 0.8333, 0.6667, 0.2146], ["Si", 0.8333, 0.1667, 0.2146], ["C", 0.1667, 0.6667, 0.2281], ["C", 0.3333, 0.0, 0.2281], ["C", 0.1667, 0.1667, 0.2281], ["C", 0.3333, 0.5, 0.2281], ["C", 0.5, 0.8333, 0.2281], ["C", 0.5, 0.3333, 0.2281], ["C", 0.6667, 0.6667, 0.2281], ["C", 0.8333, 0.0, 0.2281], ["C", 0.6667, 0.1667, 0.2281], ["C", 0.8333, 0.5, 0.2281], ["C", 0.0, 0.8333, 0.2281], ["C", 0.0, 0.3333, 0.2281], ["H", 0.1667, 0.6667, 0.2509], ["H", 0.3333, 0.0, 0.2509], ["H", 0.1667, 0.1667, 0.2509], ["H", 0.3333, 0.5, 0.2509], ["H", 0.5, 0.8333, 0.2509], ["H", 0.5, 0.3333, 0.2509], ["H", 0.6667, 0.6667, 0.2509], ["H", 0.8333, 0.0, 0.2509], ["H", 0.6667, 0.1667, 0.2509], ["H", 0.8333, 0.5, 0.2509], ["H", 0.0, 0.8333, 0.2509], ["H", 0.0, 0.3333, 0.2509], ["B", 0.163, 0.561, 0.6317], ["Ga", 0.4528, 0.9701, 0.9017], ["B", 0.1447, 0.1808, 0.9517], ["O", 0.4467, 0.7425, 0.8299], ["B", 0.4788, 0.6571, 0.7639], ["O", 0.8372, 0.6601, 0.6185], ["O", 0.5003, 0.9927, 0.6197], ["O", 0.8866, 0.2705, 0.665], ["O", 0.1267, 0.3589, 0.7663], ["B", 0.587, 0.174, 0.8542], ["O", 0.3203, 0.1317, 0.6874], ["O", 0.8583, 0.0102, 0.9064], ["O", 0.8304, 0.6925, 0.827], ["O", 0.856, 0.2734, 0.7151], ["O", 0.9555, 0.7476, 0.7093], ["O", 0.6356, 0.3173, 0.6172], ["O", 0.3567, 0.2556, 0.884], ["O", 0.8532, 0.041, 0.6549], ["O", 0.657, 0.8368, 0.8601], ["O", 0.2159, 0.6951, 0.8126], ["O", 0.8902, 0.5279, 0.8745], ["B", 0.4008, 0.0665, 0.9526], ["B", 0.5181, 0.9324, 0.6945], ["B", 0.7555, 0.4324, 0.8643], ["O", 0.4481, 0.6132, 0.7366], ["B", 0.8278, 0.17, 0.736], ["O", 0.7572, 0.5657, 0.6636], ["B", 0.4497, 0.2573, 0.6847], ["O", 0.2048, 0.1867, 0.9253], ["O", 0.1875, 0.9029, 0.8749], ["Ga", 0.7471, 0.9989, 0.9417], ["Ga", 0.613, 0.5322, 0.6857], ["O", 0.8511, 0.8164, 0.9293], ["O", 0.4793, 0.0116, 0.9657], ["O", 0.0926, 0.3473, 0.6961], ["O", 0.6062, 0.688, 0.7761], ["O", 0.0639, 0.6947, 0.9058], ["O", 0.0338, 0.5129, 0.6184], ["O", 0.5068, 0.4817, 0.9663], ["O", 0.1785, 0.3085, 0.9651], ["O", 0.076, 0.9926, 0.7003], ["O", 0.2697, 0.8919, 0.7818], ["O", 0.9124, 0.1102, 0.7383], ["O", 0.3715, 0.1821, 0.6189], ["O", 0.6678, 0.4769, 0.8523], ["B", 0.6352, 0.1938, 0.7613], ["B", 0.4334, 0.0375, 0.7308], ["O", 0.4526, 0.474, 0.6201], ["O", 0.8136, 0.7562, 0.7475], ["B", 0.0927, 0.9543, 0.8734], ["O", 0.5117, 0.0448, 0.7076], ["O", 0.3415, 0.137, 0.9679], ["B", 0.9508, 0.6876, 0.8206], ["O", 0.0376, 0.5399, 0.9656], ["B", 0.9429, 0.7777, 0.7368], ["B", 0.9384, 0.2952, 0.6912], ["B", 0.923, 0.6044, 0.8994], ["O", 0.5158, 0.3639, 0.7998], ["B", 0.185, 0.7921, 0.8916], ["B", 0.2099, 0.1106, 0.7047], ["O", 0.6654, 0.8422, 0.9646], ["B", 0.7096, 0.6599, 0.7649], ["O", 0.8256, 0.8101, 0.6553], ["B", 0.0809, 0.557, 0.8136], ["O", 0.7182, 0.1338, 0.7551], ["O", 0.4944, 0.8228, 0.7128], ["O", 0.6908, 0.3128, 0.7784], ["O", 0.8355, 0.1862, 0.618], ["B", 0.5354, 0.3851, 0.9526], ["B", 0.1896, 0.8575, 0.6464], ["B", 0.1907, 0.8133, 0.8037], ["B", 0.4581, 0.9409, 0.6464], ["O", 0.7119, 0.5359, 0.7713], ["O", 0.1606, 0.8359, 0.6182], ["B", 0.5671, 0.7392, 0.8417], ["O", 0.5083, 0.3648, 0.7045], ["O", 0.2954, 0.4042, 0.6623], ["B", 0.2028, 0.8883, 0.7556], ["B", 0.8084, 0.6833, 0.6458], ["O", 0.6252, 0.993, 0.9131], ["B", 0.5075, 0.2565, 0.6315], ["O", 0.7008, 0.8601, 0.6192], ["O", 0.5827, 0.6234, 0.8347], ["O", 0.8302, 0.1604, 0.9634], ["O", 0.0913, 0.4385, 0.8117], ["O", 0.3743, 0.6676, 0.7804], ["Ga", 0.7154, 0.0057, 0.8783], ["B", 0.3424, 0.2558, 0.9136], ["B", 0.4569, 0.273, 0.8226], ["O", 0.5241, 0.2774, 0.66], ["B", 0.6952, 0.6001, 0.8385], ["O", 0.1892, 0.3437, 0.6179], ["O", 0.2967, 0.6433, 0.6189], ["B", 0.3175, 0.4096, 0.6326], ["O", 0.042, 0.0486, 0.9639], ["O", 0.7096, 0.289, 0.8657], ["O", 0.1357, 0.085, 0.8609], ["O", 0.4732, 0.3385, 0.9265], ["O", 0.3084, 0.7893, 0.8945], ["O", 0.8285, 0.6576, 0.9655], ["B", 0.8371, 0.9234, 0.6367], ["B", 0.1678, 0.6691, 0.9632], ["B", 0.1871, 0.427, 0.6722], ["O", 0.8591, 0.1296, 0.8507], ["O", 0.9565, 0.5608, 0.8164], ["O", 0.297, 0.6687, 0.9658], ["O", 0.0821, 0.8252, 0.6656], ["O", 0.5516, 0.6592, 0.6898], ["O", 0.2327, 0.2035, 0.7267], ["B", 0.6342, 0.4013, 0.7831], ["O", 0.3335, 0.2591, 0.8342], ["B", 0.0794, 0.3327, 0.7924], ["O", 0.0101, 0.1932, 0.806], ["B", 0.8903, 0.9006, 0.9058], ["Ga", 0.0986, 0.2478, 0.7339], ["B", 0.3638, 0.701, 0.8071], ["B", 0.8349, 0.687, 0.9378], ["B", 0.8569, 0.1598, 0.6454], ["O", 0.5522, 0.9414, 0.6664], ["O", 0.0561, 0.824, 0.7562], ["O", 0.0783, 0.8157, 0.8162], ["O", 0.2858, 0.9391, 0.7322], ["B", 0.5012, 0.6977, 0.7118], ["O", 0.9702, 0.9833, 0.6185], ["O", 0.6292, 0.343, 0.9643], ["O", 0.4938, 0.1321, 0.753], ["B", 0.0392, 0.8573, 0.69], ["O", 0.3218, 0.8926, 0.6571], ["O", 0.8164, 0.5848, 0.9177], ["O", 0.1578, 0.5247, 0.6604], ["B", 0.2762, 0.199, 0.8604], ["O", 0.1687, 0.8001, 0.9664], ["O", 0.9546, 0.8723, 0.8834], ["O", 0.5088, 0.1859, 0.8327], ["O", 0.5529, 0.0414, 0.8651], ["B", 0.9365, 0.1588, 0.8293], ["O", 0.3828, 0.0582, 0.924]]}, "definitions": "The barrier for holes is the channel's valence edge less the insulator's, and that for electrons is the insulator's conduction edge less the channel's. By our own rule, the glass's valence edge passes over one filled level for every 20 anions, which in oxides usually puts it 0.2 to 0.7 eV under the highest, and with nitrogen can put it further. Its conduction edge passes over up to as many empty levels that are spread over fewer than ten atoms.", "run_times": ["r²SCAN and HSE06 on the channel's crystal (8 atoms): 8 s on 16 vCPUs (Intel Xeon).", "melt, quench and vibrations of the glass with PET-MAD, 6 runs (130 atoms): 2,469 to 3,295 s each on 4 vCPUs (AMD EPYC).", "r²SCAN relaxation of the glass in the DFT code, 6 runs (130 atoms): 175 to 1,091 s each on 16 vCPUs (AMD EPYC, Intel Xeon).", "levels of the glass in the DFT code, once with HSE06 and twice with dielectric-dependent PBE0, 6 runs (130 atoms): 273 to 951 s each on 16 vCPUs (AMD EPYC, Intel Xeon).", "melt and quench of the insulator on the channel with PET-MAD, 10 runs (305 atoms): 729 to 2,109 s each on 16 vCPUs (AMD EPYC, Intel Xeon).", "r²SCAN relaxation of the stack in the DFT code, 10 runs (401 atoms): 238 to 690 s each on 16 vCPUs (Intel Xeon)."]}